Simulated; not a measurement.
{"formula": "Mg2ZnSeS2", "space_group": "Cmc2_1", "property": "point defect", "of": {"defect": "Ho on Zn's site"}, "method": {"name": "HSE06 supercell at one k-point, with the atoms held where r²SCAN left them after a search in PBEsol, and corrected for its size, with the 4f electrons of Ho held in the core, as many as Ho³⁺ has", "program": "VASP 6.6.1, with our DFT code for the band gap and the permittivities, and pydefect 0.10.1 for the correction", "known_error": "This sort of defect wasn't checked systematically, but donors' levels deeper than 0.1 eV were 0.3 eV from measured ones on average, and anion vacancies' 0.5 eV; any level at which the 4f shell of Ho gains or loses an electron is missing, and so is any charge that needs one."}, "notes": ["Charges from +1 to −3 were calculated, in a supercell of 48 atoms whose images lie 9.6 Å apart. There, at one mean-value k-point, away from Γ, VASP relaxed 22 defect structures with PBEsol, and then, with r²SCAN, the best at each charge that the defect held. A relaxation stops, often at its first step in the second functional, once it is predicted to gain under 4 meV more in the first or 8 meV in the second, and that gain is counted. One that runs out of steps may have up to 50 meV left. The size correction (after Kumagai and Oba) uses a static permittivity of 7.0 to 7.6 by axis.", "This Ho has its usual valence at a charge of +1, so at −1 the last electrons may be trapped on the host's atoms beside it. Only the nearest neighbours are listed, so longer bonds may be left out.", "The remaining notes are on the crystal's structure and ground state.", "The gap in r²SCAN is typically 20 to 30% too narrow, by our tests."], "caution": "Some of these results are doubtful; see the notes after them.", "values": {"host_band_gap_eV": 3.81, "stable_charges": null, "transition_levels": [{"charges": "+1/-1", "above_valence_band_eV": null, "below_conduction_band_eV": null}]}, "structure": {"cell": {"a": 11.991, "b": 6.971, "c": 6.532}, "sites": [["Mg", "8b", 0.1706, 0.1625, 0], ["Zn", "4a", 0, 0.3251, 0.4845], ["Se", "4a", 0, 0.3421, 0.8607], ["S", "8b", 0.163, 0.1692, 0.3759]], "relaxed_in": "r²SCAN", "starting_structure": "a calculated one from the Alexandria database"}, "ground_state": {"method": "r²SCAN", "program": "our DFT code", "energy_above_hull_meV_per_atom": 36, "magnetic_order": "none"}, "notes_on_the_results": {"notes": ["VASP then ran HSE06 on four of the defect's structures and on the perfect cell, with the atoms held. Those are the states that were stable in r²SCAN or might become so, and the hybrid hasn't tested any other charge. The valence-band top is the perfect cell's highest level, moved by r²SCAN's step from its k-point to the true top, and the gap of 3.8 eV is HSE06's by our DFT code.", "As the Fermi level rises through the gap, the defect's charge seems to go from +1 to −1. (+1/−1) isn't settled: at a charge of 0, the study in r²SCAN, with self-interaction taken out, traps its electron, and the hybrid binds it less than that study does, and by under 0.6 eV if at all, on a structure from that study. Whatever that state's energy, the charges +1 and −1 cross 3.70 eV above the valence-band top and 0.11 eV below the conduction-band bottom, so the donor level is at least that deep. The charge of −1 may not be stable at all, since the state at a charge of 0 may lie lower.", "Counting from the valence-band top, the study from r²SCAN's energies, in the same gap, has (+1/0) at 3.41 eV. That study's energy at a charge of 0 isn't plain r²SCAN's, whose self-interaction tends to spread a carrier. The trapped electron's energy is taken from its orbital, as calculated in the same structure without that carrier.", "At a charge of +1, it has 2 S at 2.57 Å and 2 Se at 2.68 to 2.71 Å, where Zn had 2 S at 2.35 Å and 2 Se at 2.46 Å. At a charge of −1, it has 2 S at 2.59 to 2.62 Å, 2 Se at 2.67 to 2.82 Å and 1 Zn at 2.88 Å, where Zn had 2 S at 2.35 Å and 2 Se at 2.46 Å, and lies 0.5 Å off the site, and one Zn atom has moved 1.6 Å off its site.", "With self-interaction taken out, the study in r²SCAN traps an electron 0.40 eV from the conduction-band bottom, at a charge of 0. Methods can differ by half an eV or more on such a carrier, even on one structure.", "At a charge of −3 at least one starting structure didn't settle, or rearranged the whole cell, and is left out. The 4f electrons of Ho are held in the core, so any band edge, level or trapping that they would bring is left out.", "These further numbers aren't settled. A state at a charge of 0 isn't counted, since a carrier is bound less than in r²SCAN with its self-interaction taken out. If it is counted, then by HSE06's own states, at +1, 0 and −1, the metastable (+1/0) lies 0.06 eV below the conduction-band bottom.", "No starting structure put a second electron into the first one's distortion, so a state with two may lie lower than any here, which would deepen its level or add one.", "HSE06 often makes so wide a gap too narrow, by a few tenths of an eV or, in the widest, by over 2 eV, so levels may lie further from one edge or both than is given, and one just inside the true gap may be missed."]}, "run_times": {"this_property": ["Our DFT code, r²SCAN single point (12 atoms, 36 k-points): 14 s on 4 vCPUs (Intel Xeon Platinum 8259CL).", "Our DFT code, HSE06 single point (12 atoms, 3×3×3 k-mesh): 29 s on 16 vCPUs (AMD EPYC).", "Our DFT code, r²SCAN single point with band energies (12 atoms, 105 k-points, bands at 4 k-points): 11 s on 4 vCPUs (Intel Xeon 6975P-C).", "Our DFT code, r²SCAN DFPT Γ-point phonons, permittivity and Born charges with their ground state (12 atoms, 36 k-points, further k-points of its own for the field's response): 39 s on 16 vCPUs (AMD EPYC).", "pydefect, finite-size charge corrections, 33 runs: 1 to 5 s each on 4 vCPUs, summing to 76 s.", "Its runs, timed or not, include those on the perfect crystal, and the semilocal search for the defect's structures."]}}